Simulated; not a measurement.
{"formula": "Cu2ZrSb2O4Se2", "space_group": "I4/mmm", "property": "plasma frequency and Fermi velocity", "method": {"name": "r²SCAN", "program": "The DFT code and BoltzTraP2 26.3.1", "known_error": "In our tests on 28 metals, its plasma frequencies missed the measured ones by 13% in the median and were mostly too high, most of all in the magnets Fe and FeSn, at 1.7 and 2.6 times the measured."}, "notes": ["The remaining notes are on the crystal's structure and ground state.", "r²SCAN puts Cu's and Ag's filled d levels too high, so such a compound's gap is typically 0.8 to 1.5 eV too narrow, and can close."], "caution": "Some of these results are doubtful; see the notes after them.", "values": {"plasma_frequency_eV": null, "rms_fermi_velocity_1e5_m_per_s": null, "resistivity_times_mean_free_path_1e-16_ohm_m2": null}, "structure": {"cell": {"a": 3.713, "c": 23.578}, "sites": [["Cu", "4d", 0, 0.5, 0.25], ["Zr", "2a", 0, 0, 0], ["Sb", "4e", 0, 0, 0.3941], ["O", "8g", 0, 0.5, 0.0534], ["Se", "4e", 0, 0, 0.1795]], "relaxed_in": "r²SCAN", "starting_structure": "a calculated one from the Alexandria database"}, "ground_state": {"method": "r²SCAN", "program": "dft", "energy_above_hull_meV_per_atom": 101, "magnetic_order": "none"}, "notes_on_the_results": {"notes": ["BoltzTraP2 interpolated the bands from 335 irreducible k-points. The sums over the Fermi surface are at 300 K, without spin–orbit coupling. The plasma frequency is Drude's, unscreened. All electrons are taken to have one mean free path λ, which isn't calculated. Correlations that make electrons heavier are left out. The figures below failed a check, so they are only a guide, and aren't given as values.", "The plasma frequency is 0.27 eV in the ab plane and 0.19 along c, with a root mean square of 0.25. The root-mean-square velocity is 2.52 × 10⁵ m/s. On their own k-mesh, these sums have 0.005 states per eV and atom at the Fermi level.", "The resistivity times λ is 2000 × 10⁻¹⁶ Ω m² in the ab plane and 3000 along c, with a harmonic mean of 2300. A product of over 999 isn't given as a value, since it is only rough, and the k-mesh's noise can make it far too low.", "With under 0.02 states per eV and atom at the Fermi level the sums are unsure, since the k-meshes may miss or misjudge such small pockets of carriers. The valence and conduction bands overlap by next to nothing, if at all, so the number of carriers depends strongly on the temperature.", "A plasma frequency under 0.2 eV may be mostly the k-mesh's noise."]}, "run_times": {"this_property": ["r²SCAN single point with band energies (11 atoms, 288 k-points, bands at 63 k-points): 20 s on 4 vCPUs (AMD EPYC).", "r²SCAN single point with band energies, 4 runs (11 atoms, 288 k-points): from 9 s (bands at 132 k-points) to 20 s (bands at 320 k-points) on 16 vCPUs (AMD EPYC), summing to 59 s.", "BoltzTraP2, band interpolation and Boltzmann transport, 3 runs (11 atoms, 2 bands): from 3 s (63 irreducible k-points) to 3 s (335 irreducible k-points) on 4 vCPUs (AMD EPYC), summing to 9 s.", "Together these used 18 vCPU-minutes."]}}